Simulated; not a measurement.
{"formula": "Ba2PtZn3Sn4", "space_group": "P-4m2", "property": "electric field gradients and quadrupole couplings", "method": {"name": "r²SCAN", "program": "dft", "known_error": "In our tests on 74 crystals, 83 quadrupole couplings of various elements lay typically 10% from the measured ones, and within 25% four times in five, though small ones can be far off."}, "notes": ["Spin–orbit coupling is left out, which can move the gradients at and beside Pt and Sn. In our tests it moved some heavy elements' by next to nothing, and Bi's in Bi₂Se₃ by over half."], "caution": "Some of these results are doubtful; see the notes after them.", "values": {"sites": null}, "structure": {"cell": {"a": 4.772, "c": 11.108}, "sites": [["Ba", "2g", 0, 0.5, 0.2408], ["Pt", "1a", 0, 0, 0], ["Zn", "1b", 0.5, 0.5, 0], ["Zn", "2g", 0, 0.5, 0.6355], ["Sn", "1c", 0.5, 0.5, 0.5], ["Sn", "1d", 0, 0, 0.5], ["Sn", "2g", 0, 0.5, 0.8811]], "relaxed_in": "r²SCAN", "starting_structure": "a calculated one from the Alexandria database"}, "ground_state": {"method": "r²SCAN", "program": "dft", "energy_above_hull_meV_per_atom": 65, "magnetic_order": "none"}, "notes_on_the_results": {"notes": ["The gradients are for atoms at rest. Vzz is the tensor's principal value of largest size, in 10²¹ V/m², and η its asymmetry. A site's number counts its element's sites in the structure's order. None is given as a value, since a gradient at Pt didn't settle.", "The gradient at Pt didn't settle, since its Vzz of about −0.66 changes by 0.36 on a coarser mesh of k-points.", "Vzz at other sites: Ba −2.35, Zn1 −2.37, Zn2 −1.26, Sn1 −21.5, Sn2 −18.4, Sn3 +2.79.", "At another element's site that isn't called unsure, a coarser mesh of k-points may change the gradient by up to a quarter, or by 0.04 × 10²¹ V/m² where it is small."]}, "run_times": {"this_property": ["r²SCAN single point with electric field gradients (10 atoms, 1,568 k-points, 800 eV cutoff): 90 s on 16 vCPUs (AMD EPYC).", "r²SCAN single point with electric field gradients (10 atoms, 726 k-points, 800 eV cutoff): 4.0 min on 4 vCPUs (AMD EPYC).", "Together these used 40 vCPU-minutes."]}}